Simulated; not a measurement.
{"title": "A matched pair for the selective deposition of HfO₂: Hf(OtBu)₄, with butanal as the inhibitor, on W(110) and on Si₃N₄", "precursor": "Hf(OtBu)₄ [tetrakis(tert-butoxo)hafnium]", "inhibitor": "butanal", "co-reactant": "H₂O [water]", "series": ["Selective deposition: each precursor, after butanal, on two surfaces. The first is bare W(110), and the second is amorphous Si₃N₄ with 4.3 NH₂ and 4.3 NH per nm²", "Selective deposition: Hf(OtBu)₄ [tetrakis(tert-butoxo)hafnium], after each inhibitor, on two surfaces. The first is bare W(110), and the second is amorphous Si₃N₄ with 4.3 NH₂ and 4.3 NH per nm²"], "method": "Plane-wave PAW DFT, on periodic slabs. Learned potentials quenched any glass and proposed the poses and paths, and r²SCAN+rVV10 refined the lowest, so it gives the structures, bond lengths and charges. The other functionals' energies are single points on those structures, with hybrids only where the slab has a gap. A lower pose or path may exist, and only a few sorts of first reaction were searched. On a layer those were up to three sorts at what is left of the surface, and one attack on the inhibitor.", "known_errors": "Such calculations failed our test of whether they predict a measured selectivity. A kinetic rule, which we fixed beforehand, turned their energies into a call of growth on one surface, on the other, or with no selectivity. It was right for 22 of 50 published cases (44%), where always saying “no selectivity” is right for 25. Of the 25 selective cases it got 6 and had 3 backwards, and it called 9 of the other 25 selective. Where all the functionals agreed it was right for 19 of 38. On 24 further cases it got 11, as does that same guess. This tests the slabs, the energies and that rule together, and says nothing of any one energy's accuracy. The simpler comparisons of rates that are given here weren't tested themselves, and neither they nor the methods' agreement should be read as a forecast of whether or where a film grows. Each surface is one small, ideal patch, which is taken to stay as it is. A rate is that of the most reactive site that was found, however scarce, so a face with few such sites can seem as reactive as one with many. Steps, grain boundaries, dirt, later reactions, the precursor's decomposition in the gas and the growth of nuclei are left out, so a ratio of first steps' rates isn't a film's selectivity. This method's transition states missed our check against measurements: r²SCAN+rVV10 put 18 of 19, mostly of small molecules on silicon and metals, lower against the gas than experiments do, and was off by 0.38 eV on average (76% of their mean size, or 3.7 decades in a rate at 250 °C), and rev-vdW-DF2 by 0.30 eV (59%). A second check judged r²SCAN+rVV10's mean errors by pass marks that we fixed beforehand. Its measurements are mostly of small molecules, and its desorptions mostly of weakly bound ones, near 200 K. The 55 free-energy barriers to desorption from metals were 22% off, mostly too high, which passes, but is no better than guessing one value for all (rev-vdW-DF2 was 30% off, mostly too low, and misses). Without Au and Ag r²SCAN+rVV10's error is 32%, which would miss. The 31 on bare oxides and graphite were 18% off, which passes (rev-vdW-DF2 was 29% off, and misses). The 20 prefactors of desorption were 1.5 decades off, mostly too high, which only just passes, but is no better than guessing one value for all. The 16 free-energy barriers to a first reaction on metals were 26% off, mostly too low, which misses (rev-vdW-DF2 was 26% off, mostly too low, and misses). The 14 free-energy barriers to a layer's decomposition on metals were 51% off, mostly too high, which misses, and is no better than guessing one value for all (rev-vdW-DF2 was 50% off, and misses). The worst was four times too high, in a perfect layer that left its fragments no free site, and 3 more layers gave no value. The 10 chances that a precursor reacts at a collision were 4.2 decades off, too high in 8, which misses, and is no better than guessing one value for all (rev-vdW-DF2 was 4.0 decades off, too high in 8, and misses). About half of those references are our estimates from the dose that saturates a face, whereas the calculation is for its best site. The 12 chances that H₂ or CH₄ reacts at a collision with a metal were 1.6 decades off, too high in 12, which passes (rev-vdW-DF2 was 1.0 decades off, too high in 10, and passes). The 43 full layers' densities were 27% off, which misses. On metals the outcome was right for 42 of 43 molecules that react on heating, and 18 of 27 that leave whole, which misses. Another 5 of its slowest cases hadn't ended. No rate was checked for a precursor of Mo, Ru or Hf, on a native oxide, or for any precursor on a layer. The Si₃N₄ slab isn't in its lowest form. The values here count from the slab as it was prepared, unless they say otherwise.", "definitions": "Energies are electronic ones, in eV, with no zero-point term. A binding energy, a top and a reaction energy count from the surface and the molecule apart, and are negative where they lie lower. A reaction's top is its highest saddle, or what stands in for one, and its products may lie higher still. Its barrier is that top above the whole molecule's bound state, as it's given. No barrier was searched between that state and the gas or a path's start, so the desorption barrier is taken as the binding's size. A reaction's values are those of the site where its path was followed, and its product may lie lower at another. A table of the fastest reaction's rates takes each method's own fastest at each temperature. But on a layer each reaction's way in from the gas was followed too, and gives the top where it's the harder step. A layer's loss counts from the intact layer, with any co-reactant apart. It's that of one of the better-held molecules, so a weaker one may go sooner, and the last ones later. A method that has no value for it is given r²SCAN+rVV10's in the fates. Those and the uptakes are a freshly dosed layer's, before any co-reactant. A star marks what is bound to the surface, and ·H a molecule or ligand that has taken up a hydrogen.", "rates": {"about": "Rates are by transition-state theory, from each named method's energies on r²SCAN+rVV10's structures, with a value for each temperature. The spread is the range of the methods' logarithms. rev-vdW-DF2 and optB88-vdW are close kin, so their agreement shows little. Gases are ideal, with their translation, rigid rotation, symmetry number and spin. Calculated vibrations are r²SCAN+rVV10's harmonic ones, of the whole molecule and of the surface's light atoms that it engages. A small imaginary one counts as real, and any under 50 cm⁻¹ is raised to that. Estimated vibrations come from a rule of ours, which turns a gas's rigid motions into soft vibrations and is fitted to calculated ones, so their prefactors are only typical ones. On 919 calculated states, most of them outside that fit, it misses the free energy's thermal part by 12% on average (about 13-fold in a rate at 280 °C), and by far more with bulky ligands, so it's shifted to match a like calculated state where there is one. For a bulky precursor that is bonded or reacting on an insulator's layer, that shift instead comes from fits of ours to how tightly its structure is held, made on about 4,000 calculated states. With each face left out in turn, they miss those states' thermal part by 5% on average (about threefold in a rate at 250 °C). They're less sure in the most crowded states, and at a top that is no saddle. On a conductor's layer the same fits are used, and are less sure, since they were made on insulators. They're corrected there by half of their mean miss on the clean face, for that precursor or else for others. Every site is taken to cover 0.2 nm², to match the calculated one, to ignore its neighbours and to trap each molecule that strikes it while it's empty. Desorption follows from that by detailed balance. “At once” marks a constant over kT/h, about 10¹³ s⁻¹, where this theory fails and no spread is given. A reaction's rate is how fast an unreacted site is converted for good, if that were its only reaction. A product can fall back until its by-product leaves, or until a further step uses it up, which is assumed to take a second. Only the time that a site spends unreacted is counted, so a rate can exceed that step's. A layer's group that leaves as a molecule counts as lost only once it's in the gas. An H atom that splits off an arriving molecule on a metal is assumed not to return. The rate includes the wait for a molecule, so it can't exceed the collisions, and methods that all reach that limit may still differ on the barrier. Tunnelling, other conformers and a weakly bound molecule's free gliding are left out, so the spread isn't the whole error. These are single steps on an ideal face, and not rates of growth.", "celsius": [150, 250, 350], "pressures_Pa": {"precursor": 10, "inhibitor": 100, "co-reactant": 100}}, "surfaces": {"W(110)": {"is": "bare W(110)", "work_function_eV": {"r²SCAN+rVV10": 4.99}}, "Si₃N₄": {"is": "amorphous Si₃N₄ with 4.3 NH₂ and 4.3 NH per nm²", "note": "This is one patch of 1.2 nm² of one glass, whose sites differ from each other and from other patches'. Its top has tetrahedra that share an edge, which may be unusually reactive.", "slab's_band_edges_from_the_vacuum_eV": {"r²SCAN+rVV10": {"highest_filled": -4.53, "lowest_empty": -0.76}, "HSE06-D3(BJ)": {"highest_filled": -5.15, "lowest_empty": -0.75}}}}, "precursor_on_the_clean_surfaces": {"W(110)": {"cell": "1.48 nm², 84 atoms before the gas, 3×3 k-points and 540 eV", "whole_molecule": {"held_by": "4 bonds between its Hf and the face's W and 3 bonds between its O and the face's W", "shortest_distances_Å": {"its Hf to the face's W": 2.77, "its O to the face's W": 2.11}, "its_most_stretched_bond": "Hf–O, by 15%", "bader_charge_of_the_bound_molecule_e": -0.73, "binding_energy_eV": {"r²SCAN+rVV10": -3.39, "rev-vdW-DF2": -2.69, "optB88-vdW": -2.88, "spread": "0.70 eV (21%)"}, "vibrations": "calculated", "desorption": {"log10_prefactor_per_second_at_250_C": 24.3, "log10_rate_constant_per_second": {"r²SCAN+rVV10": [-16.8, -8.9, -3.6], "rev-vdW-DF2": [-8.4, -2.1, 2.1], "optB88-vdW": [-10.8, -4.0, 0.5], "spread": [8.4, 6.8, 5.7]}}}, "fastest_reaction_by_r²SCAN+rVV10_at_250_C": {"equation": "Hf(OtBu)₄ → C₁₆H₃₅HfO₄* + H*, by C–H scission", "sort": "scission of one of its C–H bonds", "lengths_at_its_top_Å": {"C–H, parting": 1.47}, "bader_charge_of_the_gas's_atoms_at_its_end_e": -1.64, "barrier_eV": {"r²SCAN+rVV10": 0.48, "rev-vdW-DF2": 0.46, "optB88-vdW": 0.53, "spread": "0.07 eV (15%)"}, "top_eV": {"r²SCAN+rVV10": -2.91, "rev-vdW-DF2": -2.23, "optB88-vdW": -2.36, "spread": "0.68 eV (23%)"}, "reaction_energy_eV": {"r²SCAN+rVV10": -4.15, "rev-vdW-DF2": -3.29, "optB88-vdW": -3.38, "spread": "0.86 eV (21%)"}, "vibrations": "calculated", "log10_prefactor_per_second_at_250_C": 13.2}, "log10_rate_of_the_fastest_reaction_per_site_per_second": {"r²SCAN+rVV10": [4.1, 4.0, 4.0], "rev-vdW-DF2": [4.1, 4.0, 4.0], "optB88-vdW": [4.1, 4.0, 4.0], "spread": [0.0, 0.0, 0.0]}, "other_reactions": [{"equation": "Hf(OtBu)₄ → Hf(OtBu)₃* + OtBu*", "doubts": ["Some of these results are doubtful; see the notes after them."], "r²SCAN+rVV10": {"reaction_energy_eV": -3.65}, "notes_on_the_results": {"doubts": ["At 250 °C its product mostly falls back.", "On its path the molecule comes near its periodic image, so the values include that contact.", "Its reaction energy is that of a lower form of the product, to which no way was calculated."]}}]}, "Si₃N₄": {"cell": "2.33 nm², 210 atoms before the gas, 1×1 k-points and 540 eV", "whole_molecule": {"held_by": "2 bonds between its Hf and the face's N and 1 hydrogen bond between its O and the face's H", "shortest_distances_Å": {"its Hf to the face's N": 2.39, "its O to the face's H": 1.94}, "its_most_stretched_bond": "Hf–O, by 8%", "bader_charge_of_the_bound_molecule_e": -0.11, "binding_energy_eV": {"r²SCAN+rVV10": -1.5, "rev-vdW-DF2": -1.13, "optB88-vdW": -1.64, "HSE06-D3(BJ)": -1.54, "ωB97M-V": -1.7, "spread": "0.57 eV (38%)"}, "vibrations": "calculated", "desorption": {"log10_prefactor_per_second_at_250_C": 24.1, "log10_rate_constant_per_second": {"r²SCAN+rVV10": [7.4, 10.6, 12.7], "rev-vdW-DF2": [11.8, "at once", "at once"], "optB88-vdW": [5.6, 9.2, 11.6], "HSE06-D3(BJ)": [6.9, 10.2, 12.4], "ωB97M-V": [5.0, 8.6, 11.1], "spread": [6.8, null, null]}}}, "fastest_reaction_by_r²SCAN+rVV10_at_250_C": {"equation": "N–H* + Hf(OtBu)₄ → N–Hf(OtBu)₃* + tBuOH", "sort": "exchange of its OtBu with the face's N–H", "lengths_at_its_top_Å": {"N–H, parting": 1.28, "H–O, forming": 1.25, "Hf–N, forming": 2.27}, "barrier_eV": {"r²SCAN+rVV10": 0.52, "rev-vdW-DF2": 0.48, "optB88-vdW": 0.52, "HSE06-D3(BJ)": 0.53, "ωB97M-V": 0.63, "spread": "0.15 eV (29%)"}, "top_eV": {"r²SCAN+rVV10": -0.98, "optB88-vdW": -1.12, "HSE06-D3(BJ)": -1.01, "ωB97M-V": -1.07}, "reaction_energy_with_the_by_product_in_the_gas_eV": {"r²SCAN+rVV10": -0.61, "rev-vdW-DF2": -0.39, "optB88-vdW": -0.69, "HSE06-D3(BJ)": -0.77, "ωB97M-V": -0.72, "spread": "0.38 eV (62%)"}, "desorption_barrier_of_the_by_product_eV": {"r²SCAN+rVV10": 0.7, "rev-vdW-DF2": 0.57, "optB88-vdW": 0.77, "HSE06-D3(BJ)": 0.62, "ωB97M-V": 0.8, "spread": "0.23 eV (33%)"}, "vibrations": "calculated", "log10_prefactor_per_second_at_250_C": 13.2}, "log10_rate_of_the_fastest_reaction_per_site_per_second": {"r²SCAN+rVV10": [4.0, 2.7, 1.1], "rev-vdW-DF2": [1.0, -0.6, -1.6], "optB88-vdW": [4.1, 3.7, 2.2], "HSE06-D3(BJ)": [4.1, 3.0, 1.4], "ωB97M-V": [4.1, 3.5, 1.9], "spread": [3.1, 4.3, 3.8]}}}, "inhibitor_on_the_clean_surfaces": {"W(110)": {"cell": "1.13 nm², 64 atoms before the gas, 3×3 k-points and 540 eV", "whole_molecule": {"held_by": "2 bonds between its O and the face's W and 4 bonds between its C and the face's W", "shortest_distances_Å": {"its O to the face's W": 2.07, "its C to the face's W": 2.24}, "its_most_stretched_bond": "C–O, by 20%", "bader_charge_of_the_bound_molecule_e": -1.05, "binding_energy_eV": {"r²SCAN+rVV10": -2.76, "rev-vdW-DF2": -2.35, "optB88-vdW": -2.26, "spread": "0.50 eV (18%)"}, "vibrations": "calculated", "desorption": {"log10_prefactor_per_second_at_250_C": 18.8, "log10_rate_constant_per_second": {"r²SCAN+rVV10": [-13.9, -7.7, -3.4], "rev-vdW-DF2": [-9.1, -3.8, -0.2], "optB88-vdW": [-8.0, -2.9, 0.6], "spread": [5.9, 4.8, 4.0]}}}, "fastest_reaction_by_r²SCAN+rVV10_at_250_C": {"equation": "butanal → C₄H₇O* + H*, by C–H scission", "doubts": ["Some of these results are doubtful; see the notes after them."], "sort": "scission of one of its C–H bonds", "lengths_at_its_top_Å": {"C–H, parting": 1.56}, "bader_charge_of_the_gas's_atoms_at_its_end_e": -1.64, "barrier_eV": {"r²SCAN+rVV10": 0.34, "rev-vdW-DF2": 0.33, "optB88-vdW": 0.36, "spread": "0.03 eV (9%)"}, "vibrations": "calculated", "log10_prefactor_per_second_at_250_C": 13.2, "notes_on_the_results": {"doubts": ["By r²SCAN+rVV10 at 250 °C its H could return within a second, so its rate holds only if that H is carried off.", "Its reaction energy is that of a lower form of the product, to which no way was calculated."]}}, "log10_rate_of_the_fastest_reaction_per_site_per_second": {"r²SCAN+rVV10": [5.5, 5.4, 5.4], "rev-vdW-DF2": [5.5, 5.4, 5.4], "optB88-vdW": [5.5, 5.4, 5.4], "spread": [0.0, 0.0, 0.0]}}, "Si₃N₄": {"cell": "1.16 nm², 105 atoms before the gas, 1×1 k-points and 540 eV", "whole_molecule": {"held_by": "1 hydrogen bond between its O and the face's H", "shortest_distances_Å": {"its O to the face's H": 2.05}, "bader_charge_of_the_bound_molecule_e": -0.04, "binding_energy_eV": {"r²SCAN+rVV10": -0.71, "rev-vdW-DF2": -0.63, "optB88-vdW": -0.8, "HSE06-D3(BJ)": -0.74, "ωB97M-V": -0.75, "spread": "0.17 eV (24%)"}, "vibrations": "calculated", "desorption": {"log10_prefactor_per_second_at_250_C": 17.0, "log10_rate_constant_per_second": {"r²SCAN+rVV10": [9.8, 11.2, 12.1], "rev-vdW-DF2": [10.9, 12.0, 12.8], "optB88-vdW": [8.8, 10.4, 11.4], "HSE06-D3(BJ)": [9.5, 11.0, 11.9], "ωB97M-V": [9.4, 10.9, 11.8], "spread": [2.1, 1.6, 1.4]}}}, "fastest_reaction_by_r²SCAN+rVV10_at_250_C": {"equation": "butanal → C₄H₈O*, with new covalent bonds", "sort": "a reaction in which the face's Si–N bond parts", "lengths_at_its_top_Å": {"Si–N, parting": 1.89, "O–Si, forming": 2.53, "C–N, forming": 1.55}, "bader_charge_of_the_gas's_atoms_at_its_end_e": -0.49, "barrier_eV": {"r²SCAN+rVV10": 0.79, "rev-vdW-DF2": 0.74, "optB88-vdW": 0.89, "HSE06-D3(BJ)": 0.79, "ωB97M-V": 0.89, "spread": "0.15 eV (19%)"}, "vibrations": "calculated", "log10_prefactor_per_second_at_250_C": 11.2}, "log10_rate_of_the_fastest_reaction_per_site_per_second": {"r²SCAN+rVV10": [-2.8, -2.4, -2.2], "rev-vdW-DF2": [-3.2, -2.7, -3.0], "optB88-vdW": [-2.9, -2.5, -2.5], "HSE06-D3(BJ)": [-2.5, -2.1, -2.0], "ωB97M-V": [-3.5, -2.9, -2.6], "spread": [1.0, 0.8, 1.0]}, "other_reactions": [{"equation": "N–H* + butanal → N–(butanal·H)* (one of its paths)", "doubts": ["Some of these results are doubtful; see the notes after them."], "notes_on_the_results": {"doubts": ["At 250 °C its product mostly falls back.", "A neighbouring proton served, and at the path's end its group hasn't got the reacting group's own in return.", "Its reaction energy is that of a lower form of the product, to which no way was calculated."]}}, {"equation": "N–H* + butanal → N–(butanal·H)* (one of its paths)", "doubts": ["Some of these results are doubtful; see the notes after them."], "notes_on_the_results": {"doubts": ["Its reaction energy is that of a lower form of the product, to which no way was calculated."]}}, {"equation": "NH₂* + butanal → N=C₄H₈* + H₂O"}]}}, "inhibitor_layers": {"W(110)": {"form": "a layer of C₄H₇O from butanal, held by O–W and C–W bonds (butanal → C₄H₇O* + ½ H₂)", "height_Å": 5.2, "bonds_to_the_face": {"C–W": {"mean_Å": 2.38}, "O–W": {"for_each_molecule": 1.5, "mean_Å": 2.09}}, "share_of_the_face_hidden_from_above": 0.92, "widest_opening_from_above_Å": 1.2, "widest_opening_with_one_missing_Å": 2.7, "energy_of_adding_the_first_eV": {"r²SCAN+rVV10": -2.32, "rev-vdW-DF2": -2.05, "optB88-vdW": -1.98, "spread": "0.34 eV (15%)"}, "loss_by_H₂O": {"equation": "C₄H₇O* + H₂O → butanal + OH*", "doubts": ["Some of these results are doubtful; see the notes after them."], "top_eV": {"rev-vdW-DF2": 0.76, "optB88-vdW": 0.74}, "reaction_energy_with_the_by_product_in_the_gas_eV": {"r²SCAN+rVV10": 1.0, "rev-vdW-DF2": 0.95, "optB88-vdW": 0.92, "spread": "0.08 eV (8%)"}, "vibrations": "calculated", "log10_rate_per_molecule_per_second": {"r²SCAN+rVV10": [-6.5, -5.0], "rev-vdW-DF2": [-7.9, -6.1, -4.9], "optB88-vdW": [-7.7, -4.8]}, "notes_on_the_results": {"doubts": ["A stretch of its way has no located saddle, and a higher one may lie there.", "The layer is crowded, in that its weakest molecule gains 0.4 eV less than a lone one in r²SCAN+rVV10. Any one molecule's loss can relieve that, so a fast loss may only thin the layer."]}}}, "Si₃N₄": {"doubts": ["Some of these results are doubtful; see the notes after them."], "height_Å": 5.4, "bonds_to_the_face": {"C–N": {"mean_Å": 1.43}, "O–Si": {"mean_Å": 1.67}}, "face's_protons_left_in_the_cell": {"N–H": 15}, "energy_of_adding_the_first_eV": {"r²SCAN+rVV10": -1.64, "rev-vdW-DF2": -1.47, "optB88-vdW": -1.55, "HSE06-D3(BJ)": -1.67, "ωB97M-V": -1.63, "spread": "0.20 eV (12%)"}, "notes_on_the_results": {"doubts": ["By r²SCAN+rVV10 this form wouldn't be taken up in 100 s at 100 Pa and then stay for a second, between 100 and 300 °C, so the layer may not form.", "The layer that we call full hides 18% of the face, not counting the face's own groups, and has an opening 9.6 Å wide. One more molecule can be added, and only our criterion on its energy stops the layer there."]}}}, "precursor_on_a_full_layer": {"W(110)": {"cell": "1.48 nm², with 156 atoms in the slab and its layer, 2×2 k-points and a cutoff of 540 eV", "whole_molecule": {"held_by": "no bond or hydrogen bond, going by distances", "shortest_distances_Å": {"its H to an inhibitor's H": 2.19}, "height_of_its_Hf_above_the_undisturbed_layer's_highest_heavy_atom_Å": 3.0, "bader_charge_of_the_bound_molecule_e": 0.02, "binding_energy_eV": {"r²SCAN+rVV10": -0.79, "rev-vdW-DF2": -0.6, "optB88-vdW": -1.05, "spread": "0.45 eV (57%)"}, "vibrations": "estimated", "desorption": {"log10_rate_constant_per_second": {"r²SCAN+rVV10": [12.8, "at once", "at once"], "rev-vdW-DF2": ["at once", "at once", "at once"], "optB88-vdW": [9.7, 11.9, "at once"]}}}, "fastest_reaction_by_r²SCAN+rVV10_at_250_C": {"equation": "Hf(OtBu)₄ → C₁₆H₃₅HfO₄* + H*, by C–H scission", "doubts": ["Some of these results are doubtful; see the notes after them."], "sort": "scission of one of its C–H bonds", "lengths_at_its_top_Å": {"C–H, parting": 1.68}, "barrier_eV": {"r²SCAN+rVV10": 2.58, "rev-vdW-DF2": 2.69, "optB88-vdW": 2.78, "spread": "0.20 eV (8%)"}, "top_eV": {"r²SCAN+rVV10": 1.8, "rev-vdW-DF2": 2.09, "optB88-vdW": 1.74, "spread": "0.35 eV (19%)"}, "reaction_energy_eV": {"r²SCAN+rVV10": 0.96, "rev-vdW-DF2": 1.35, "optB88-vdW": 0.99, "spread": "0.39 eV (41%)"}, "vibrations": "estimated", "log10_prefactor_per_second_at_250_C": 10.7, "notes_on_the_results": {"doubts": ["By r²SCAN+rVV10 at 250 °C its H could return within a second, so its rate holds only if that H is carried off."]}}, "log10_rate_of_the_fastest_reaction_per_site_per_second": {"r²SCAN+rVV10": [-26.2, -22.4, -19.8], "rev-vdW-DF2": [-29.6, -25.2, -22.2], "optB88-vdW": [-25.5, -21.9, -19.4], "spread": [4.1, 3.3, 2.8]}}, "Si₃N₄": {"note": "These take the layer as given, though r²SCAN+rVV10 doesn't show it to stay at 150 or 250 or 350 °C.", "cell": "1.16 nm², with 118 atoms in the slab and its layer, 1×1 k-points and a cutoff of 540 eV", "doubts": ["Some of these results are doubtful; see the notes after them."], "whole_molecule": {"held_by": "hydrogen bonding of its O to the face's H", "shortest_distances_Å": {"its O to the face's H": 2.12}, "height_of_its_Hf_above_the_undisturbed_layer's_highest_heavy_atom_Å": -1.2, "bader_charge_of_the_bound_molecule_e": 0.0, "binding_energy_eV": {"r²SCAN+rVV10": -1.42, "rev-vdW-DF2": -1.23, "optB88-vdW": -1.86, "HSE06-D3(BJ)": -1.52, "ωB97M-V": -1.64, "spread": "0.63 eV (44%)"}, "vibrations": "estimated", "desorption": {"log10_prefactor_per_second_at_250_C": 20.8, "log10_rate_constant_per_second": {"r²SCAN+rVV10": [5.2, 8.2, 10.2], "rev-vdW-DF2": [7.5, 10.1, 11.8], "optB88-vdW": [0.0, 4.0, 6.7], "HSE06-D3(BJ)": [4.0, 7.2, 9.4], "ωB97M-V": [2.6, 6.1, 8.5], "spread": [7.5, 6.1, 5.1]}}}, "log10_rate_of_the_fastest_reaction_per_site_per_second": {"r²SCAN+rVV10": [0.5, -0.7], "rev-vdW-DF2": [-1.9, -2.9, -3.5], "optB88-vdW": [2.1, 3.2, 1.9], "HSE06-D3(BJ)": [0.8, -0.5], "ωB97M-V": [3.5, 2.7, 1.2]}, "other_reactions": [{"equation": "N–[C₄H₈O]* + Hf(OtBu)₄ → N–Hf(OtBu)₃* + [C₄H₈O]OtBu*, where the inhibitor's group is in square brackets", "doubts": ["Its way in between the inhibitors wasn't followed all the way from the gas, and may have a higher point.", "Some of these results are doubtful; see the notes after them."], "r²SCAN+rVV10": {"reaction_energy_eV": 0.08}, "notes_on_the_results": {"doubts": ["At 250 °C its product mostly falls back.", "Its saddle wasn't followed down to the reactants and the products."]}}], "notes_on_the_results": {"doubts": ["The bound precursor comes within 2.5 Å of its periodic image, so its energy includes that contact."]}}}, "precursor_on_a_layer_with_one_molecule_missing": {"W(110)": {"cell": "1.48 nm², with 144 atoms in the slab and its layer, 2×2 k-points and a cutoff of 540 eV", "whole_molecule": {"held_by": "no bond or hydrogen bond, going by distances", "shortest_distances_Å": {"its H to the face's W": 2.75}, "height_of_its_Hf_above_the_undisturbed_layer's_highest_heavy_atom_Å": 2.5, "bader_charge_of_the_bound_molecule_e": 0.01, "binding_energy_eV": {"r²SCAN+rVV10": -1.15, "rev-vdW-DF2": -0.95, "optB88-vdW": -1.45, "spread": "0.50 eV (43%)"}, "vibrations": "estimated", "desorption": {"log10_prefactor_per_second_at_250_C": 20.8, "log10_rate_constant_per_second": {"r²SCAN+rVV10": [8.5, 10.9, 12.5], "rev-vdW-DF2": [10.8, 12.7, "at once"], "optB88-vdW": [4.9, 8.0, 10.0], "spread": [5.9, 4.7, null]}}}, "fastest_reaction_by_r²SCAN+rVV10_at_250_C": {"equation": "Hf(OtBu)₄ → C₁₆H₃₅HfO₄* + H*, by C–H scission", "doubts": ["Some of these results are doubtful; see the notes after them."], "sort": "scission of one of its C–H bonds", "lengths_at_its_top_Å": {"C–H, parting": 1.59}, "barrier_eV": {"r²SCAN+rVV10": 1.01, "rev-vdW-DF2": 1.08, "optB88-vdW": 1.15, "spread": "0.14 eV (14%)"}, "top_eV": {"r²SCAN+rVV10": -0.14, "rev-vdW-DF2": 0.13, "optB88-vdW": -0.3, "spread": "0.43 eV (307%)"}, "reaction_energy_eV": {"r²SCAN+rVV10": -1.15, "rev-vdW-DF2": -0.71, "optB88-vdW": -1.13, "spread": "0.44 eV (38%)"}, "vibrations": "estimated", "log10_prefactor_per_second_at_250_C": 11.2, "notes_on_the_results": {"doubts": ["By r²SCAN+rVV10 at 250 °C its H could return within a second, so its rate holds only if that H is carried off."]}}, "log10_rate_of_the_fastest_reaction_per_site_per_second": {"r²SCAN+rVV10": [-2.7, -3.3, -3.7], "rev-vdW-DF2": [-5.9, -5.9, -5.9], "optB88-vdW": [-0.8, -1.8, -2.4], "spread": [5.1, 4.1, 3.5]}}, "Si₃N₄": "The cell holds one molecule, so this is the clean surface."}, "comparison": {"about": "These are calculated steps on ideal slabs, and no forecast of whether or where a film grows, even where the methods agree. A rule that we built on such steps called 22 of 50 published cases of selective deposition rightly (44%), where always saying “no selectivity” gets 25. What follows comes from the same states as the rates above. The precursor's uptake is how often an empty site gains it for at least a second. Where the bound molecule stays that long, every collision is assumed to count, less any that a calculated saddle before that state turns back. Otherwise it's the collisions times the chance of its likeliest reaction that leaves its central atom there. It has a range where a product can fall back or carry that atom off, or where the whole molecule, if it ignored its neighbours, would fill most sites but leaves within a second, as the further step that uses that state up takes a second or no time. Where r²SCAN+rVV10 has a by-product leave within that second, its calculated exit is the further step, and gives no range. By our own criterion the inhibitor stays where a lone molecule takes the layer's form within 100 s at 100 Pa, and then can't return to the gas within a second. A form that loses an H to a metal, or an acidic one to a bare metallic nitride's N or a metal's adsorbed O (whose hop to the metal is assumed), stays instead unless it's over 0.2 eV uphill in free energy, with that H adsorbed or gone as H₂ at 0.1 Pa, and always where we lack the H's energy. The layer is then taken to be complete, unless heat removes one of its molecules, or takes one over the top of a scission on a metal (other than a β hydrogen's), within a second, which may only thin it, and the precursor then has no rate. Nor has it where a form that wouldn't last crosses such a top, or loses one of two fragments other than H, sooner than it returns to the gas. Otherwise, where no form stays the surface is taken to be clean, though a few molecules may still break there, and where only another form does, whose layer wasn't calculated, the precursor has no rate. A layer is full by our own cut-off on what a further molecule gains, and a missing molecule's site is as it was before the inhibitor came. Further bonds, cross-links and reactions of a molecule's leftover ligands are left out, and only a few sorts of loss were searched. A form that has given off a by-product is assumed not to return, though on a hydroxylated oxide it might, by taking a neighbouring OH's proton.", "the_inhibitor's_fate": {"W(110)": {"note": "These leave out its decomposition, which has no calculated rate.", "r²SCAN+rVV10": ["stays unless it decomposes", "stays unless it decomposes", "stays unless it decomposes"], "rev-vdW-DF2": ["stays unless it decomposes", "stays unless it decomposes", "stays unless it decomposes"], "optB88-vdW": ["stays unless it decomposes", "stays unless it decomposes", "stays unless it decomposes"]}, "Si₃N₄": {"note": "These leave out its decomposition, which has no calculated rate.", "r²SCAN+rVV10": ["reacts too slowly to stay", "reacts too slowly to stay", "reacts too slowly to stay"], "rev-vdW-DF2": ["reacts too slowly to stay", "reacts too slowly to stay", "doesn't stay"], "optB88-vdW": ["reacts too slowly to stay", "reacts too slowly to stay", "doesn't stay"], "HSE06-D3(BJ)": ["reacts too slowly to stay", "reacts too slowly to stay", "stays"], "ωB97M-V": ["reacts too slowly to stay", "reacts too slowly to stay", "reacts too slowly to stay"]}}, "log10_of_the_precursor's_uptake_on_W(110)_over_that_on_Si₃N₄": {"without the inhibitor": {"r²SCAN+rVV10": [0.0, 1.4, 2.8], "rev-vdW-DF2": [3.1, 4.6, 5.6], "optB88-vdW": [0.0, 0.3, 1.7], "spread": [3.1, 4.3, 3.9]}}, "at_250_C": {"the inhibitor": "By r²SCAN+rVV10, on W(110) the inhibitor stays unless it decomposes, and on Si₃N₄ it reacts too slowly to stay. On W(110) no rate is given for the layer's loss by heat. On Si₃N₄ the inhibitor would react in about 10^2.4 s, so a longer dose or a slightly lower barrier would leave some of it.", "without the inhibitor": "By r²SCAN+rVV10, on W(110) the precursor binds by 3.4 eV and stays, and is assumed to be taken up at every collision, which is an upper limit, as any barrier on its way in is left out. On Si₃N₄ the precursor is taken up by reacting (N–H* + Hf(OtBu)₄ → N–Hf(OtBu)₃* + tBuOH), at about 10^3 s⁻¹. Its calculated uptake is at least tenfold faster on W(110) by r²SCAN+rVV10 and rev-vdW-DF2, but within tenfold on the two by optB88-vdW. It's over 1 s⁻¹ on both by r²SCAN+rVV10 and optB88-vdW."}}, "run_times": {"about": "Measured hours of all the calculations that this pair draws on, most of which other records share. A card is a GPU.", "programs": ["dft", "dft", "PET-MAD-S 1.6.0", "simple-dftd3 1.7"], "r²SCAN+rVV10": {"core_hours": 2329.44}, "rev-vdW-DF2": {"core_hours": 197.66}, "optB88-vdW": {"core_hours": 193.04}, "HSE06-D3(BJ)": {"core_hours": 17.39, "card_hours": 0.14}, "ωB97M-V": {"core_hours": 77.49, "card_hours": 0.29}, "searches, and other runs": {"core_hours": 598.27, "card_hours": 0.28}}}